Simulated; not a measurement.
{"formula": "Pb2OClF", "space_group": "Cmme", "property": "large polarons", "method": {"name": "r²SCAN, by Fröhlich's model and Feynman's solution of it, from the band masses, the Born charges and the vibrations at Γ", "program": "dft", "known_error": "In our tests on six simple semiconductors and halides, the electrons' coupling lay within 20% of the value that follows from measurements in five (listed by Devreese, arXiv:cond-mat/0004497) and was half of it in CuCl (whose measured phonon we took from memory), and holes, edges of d or f bands and compounds of Pb, Bi or Po weren't tested."}, "notes": ["Spin–orbit coupling is left out. Where an edge is made of the levels of Pb, other than s levels, it can change that carrier's mass severalfold, and the other values change with the mass.", "Masses are in electron masses, at the polar phonons' energy from each band edge, and α is the Fröhlich coupling. The model leaves out short-range forces, which can trap a carrier whatever its α.", "Here k is in the reciprocal vectors of the cell that is given.", "The remaining notes are on the crystal's structure and ground state.", "The gap in r²SCAN is typically 20 to 30% too narrow, by our tests.", "With spin–orbit coupling a gap in r²SCAN is usually too narrow, so it needn't be nearer the real one than the gap without."], "caution": "Some of these results are doubtful; see the notes after them.", "values": {"electron_frohlich_coupling": 2.37, "electron_polaron_binding_meV": 81, "electron_polaron_mass_m_e": 0.6, "hole_frohlich_coupling": null, "hole_polaron_binding_meV": null, "hole_polaron_mass_m_e": null, "mean_longitudinal_polar_phonon_meV": 33}, "structure": {"cell": {"a": 5.757, "b": 12.635, "c": 5.784}, "sites": [["Pb", "8m", 0, 0.1025, 0.2204], ["O", "4a", 0.25, 0, 0], ["Cl", "4g", 0, 0.25, 0.7845], ["F", "4b", 0.25, 0, 0.5]], "relaxed_in": "r²SCAN", "starting_structure": "a measured one from the Crystallography Open Database"}, "ground_state": {"method": "r²SCAN", "program": "dft", "energy_above_hull_meV_per_atom": 0, "magnetic_order": "none"}, "notes_on_the_results": {"notes": ["ε∞ is 4.41 and ε₀ is 24.0, and 1/ε∞ − 1/ε₀, as a mean over directions, is 0.185. The longitudinal polar modes that screen most lie between 17 and 56 meV. One mean stands for them only roughly.", "Electrons, at Γ: the conductivity mass is 0.38, and α uses ⟨√m⟩² = 0.38. Summed over the polar modes, α is 2.37, and with a mean phonon of 33 meV the length √(ħ/2mω) is 17.4 Å. The polaron is bound by 81.4 meV, and its mass is 0.60.", "Holes, at a point near k = (0.55, 0.03, 0.5): the conductivity mass is 1.8, and α uses ⟨√m⟩² = 2.0. Summed over the polar modes, α is 5.45, and with a mean phonon of 33 meV the length √(ħ/2mω) is 7.6 Å. The polaron is bound by 195 meV, and its mass is 13. With the band's anisotropy, the coupling is taken to add to the polaron's mass as α = 6.04 would in a round band. By direction and band, the masses run from about 1.1 to 4.3 or more, so one mass stands for them only roughly. The polaron's mass is unsure, since at so strong a coupling it rises steeply with any error in α, and the carrier may trap itself. None of these numbers for the holes counts as a value, since in r²SCAN another valley at a point near k = (0.32, 0, 0), or a flat stretch of the band, lies within 0.05 eV of their edge, and the model leaves that out."]}, "run_times": {"this_property": ["r²SCAN DFPT Γ-point phonons, permittivity and Born charges with their ground state (10 atoms, 48 k-points, further k-points of its own for the field's response): 19 s on 16 vCPUs (AMD EPYC).", "r²SCAN DFPT Γ-point phonons with their ground state (10 atoms, 200 k-points): 30 s on 16 vCPUs (AMD EPYC).", "r²SCAN single point with band energies, 3 runs (10 atoms, 48 k-points): from 8 s (bands at 1 k-point) to 14 s (bands at 56 k-points) on 4 vCPUs (AMD EPYC), summing to 30 s.", "r²SCAN single point with band energies (10 atoms, 48 k-points, bands at 197 k-points): 15 s on 16 vCPUs (AMD EPYC).", "Together these used 19 vCPU-minutes."]}}